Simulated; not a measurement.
{"formula": "LiBa2AlS4", "space_group": "P2_1/m", "property": "band gap under pressure", "method": {"name": "r²SCAN+rVV10, from cells of slightly less and more volume with the shape and atoms relaxed, at 0 K", "program": "dft", "known_error": "In our tests of r²SCAN on nine mostly stiff crystals without moments, the gap's dE/d ln V was on average 1.0 eV from the measured one and its dE/dP 7 meV per GPa, though a soft crystal's error per GPa can be many times that."}, "notes": ["The remaining notes are on the crystal's structure and ground state.", "The gap in r²SCAN+rVV10 is typically 20 to 30% too narrow, by our tests."], "caution": "Some of these results are doubtful; see the notes after them.", "values": {"gap_slope_with_pressure_meV_per_GPa": null, "gap_slope_with_log_volume_eV": null, "least_direct_gap_slope_with_log_volume_eV": 3.85, "hydrostatic_bulk_modulus_GPa": 47.7}, "structure": {"cell": {"a": 7.207, "b": 6.938, "c": 8.212, "beta": 106.55}, "sites": [["Li", "2e", 0.2179, 0.25, 0.3054], ["Ba", "2e", 0.741, 0.25, 0.4355], ["Ba", "2e", 0.7604, 0.25, 0.9406], ["Al", "2e", 0.2203, 0.25, 0.8028], ["S", "2e", 0.3911, 0.25, 0.0807], ["S", "2e", 0.3998, 0.25, 0.6157], ["S", "4f", 0.0128, 0.0027, 0.7465]], "relaxed_in": "r²SCAN+rVV10", "starting_structure": "a calculated one from the Open Quantum Materials Database"}, "ground_state": {"method": "r²SCAN+rVV10", "program": "dft", "energy_above_hull_meV_per_atom": 0, "band_gap_eV": 2.59, "magnetic_order": "none"}, "notes_on_the_results": {"notes": ["With 2% less and more volume (steps of 0.02 in ln V), and the shape and atoms relaxed, the pressure changes by +1.00 and −0.91 GPa, which is a bulk modulus of 47.7 GPa. Each 1% of volume changes a by 0.26%, b by 0.42% and c by 0.31%, and the angles too.", "The r²SCAN+rVV10 gap changes by −58 meV when squeezed and by +46 meV when stretched. Those make no single slope. The squeezed side alone gives a dE/d ln V of 2.89 eV and the stretched side 2.32, and neither counts as a result.", "The least direct gap changes by −80 meV when squeezed and by +74 meV when stretched, so its dE/d ln V is 3.85 eV and its dE/dP is −80.7 meV per GPa."]}, "run_times": {"this_property": ["r²SCAN+rVV10 relaxation in a fixed cell, 7 runs (16 atoms, 96 k-points): from 13 s (3 steps) to 24 s (5 steps) on 16 vCPUs (AMD EPYC), summing to 2.3 min.", "r²SCAN+rVV10 single point with band energies, 3 runs (16 atoms, 24 k-points): from 8 s (bands at 50 k-points) to 9 s (bands at 35 k-points) on 16 vCPUs (AMD EPYC), summing to 26 s.", "Together these used 43 vCPU-minutes."]}}